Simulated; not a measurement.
{"film": "amorphous InGaZnO₄ (cooled at 3 K/ps)", "defect": "one H in an oxygen vacancy", "method": "Plane-wave PAW DFT in VASP 6.6.1, with the potentials In_d, Ga_d_GW, Zn, O and H, at 450 eV, in a periodic amorphous cell of about 72 metal atoms, made self-consistent at the one k-point (¼, ¼, ¼). Each run begins with a rough one in PBEsol, which in a charged cell gives a BRMIX warning, as it starts from neutral atoms. Every run is a single point at a structure that r²SCAN relaxed in our DFT code, in a cell that a learned potential had quenched. A defect's structure is a minimum from a search about one site. It needn't be the lowest there, nor its charge the stable one. The cell has one defect for about 100 O, and a uniform background cancels any charge. Its O are matched to the perfect film's by the least movement, which also names any vacant site, and a distance from the defect is from the nearest of that site and its H. r²SCAN and LAK are meta-GGAs, and HSE06 is a screened hybrid. A quadrupole coupling, as NMR sees it, is C_Q = eQV_zz/h, where V_zz is the largest principal value in size of the electric field gradient at the nucleus, with the atoms at rest and no spin. η is that tensor's asymmetry, from 0 to 1, and near 1 the sign of C_Q means little. Q is 2.85783 for ²H, −25.58 for ¹⁷O, 772 for ¹¹⁵In, 107 for ⁷¹Ga and 122 for ⁶⁷Zn, in mb (Pyykkö, Mol. Phys. 116, 1328, 2018), the last good to 8%. The cores are frozen, so their polarisation is left out. The atoms described are any H, any hydroxyl's O, the nearest metal to any H on metal and, where electrons are trapped, the nearby metal or pair of metals whose spheres gain most s electrons in r²SCAN. Beside an H, those must also match the metals that hold the electrons in our DFT code. If that leaves no O or no metal, the most changed one is added, which is that within 4 Å whose 1s level the defect moves most, up or down. In, Ga and Zn count as bonded to O within 2.65, 2.35 and 2.5 Å, and to H within 2.45, 2.2 and 2.25, and H to O within 1.3.", "film's_making": "The film is modelled by 8 cubic, periodic and stoichiometric cells of 168 atoms, with no surface and no hydrogen of their own. A learned potential cooled each from a melt, at 3 K/ps from 1,900 to 700 K, at no pressure. r²SCAN relaxed the cells to zero pressure, though a cube keeps a shear stress of about 1 GPa, and aged them: it put a vacancy (neutral, and +2) or a proton at each O, or a hydride beside each metal atom, relaxed, undid that and relaxed again, and kept any form that was over 0.04 eV lower with no O–O or metal–metal bond. A wider search can still find lower ones. A sputtered or ALD film isn't made so, and its structure may differ.", "known_errors": "Against PySCF's r²SCAN with all electrons in 11 small molecules, the gradients at In, Ga and Zn were on average 10 to 12% too small with the usual potentials, and 2 to 4% with semicore ones, which free the next s and p shells. With either they were about 4% too small at O, and 3% too large at H. In four cells of amorphous InGaZnO₄, semicore potentials raised In's by 10%, Ga's by 9% and Zn's by 4%. No value here is corrected for that. In five defects' cells with the usual potentials, a cutoff of 600 eV or four k-points moved an element's in r²SCAN by under 1% on average. No larger cell was tried, and no second code has repeated a film.", "lab_check": "Against seven measured couplings of Zn, Ga and O in crystalline oxides and hydroxides, r²SCAN's median miss was 20%, which misses our bar of 15%, LAK's 20% and HSE06's 18%. r²SCAN's were 20 to 26% too small at three Ga, 43% at the one Zn, and up to 17% too large at three O. With semicore potentials, which we tried afterwards, its median miss was 18%. We found none at In or H, or in a film.", "series": "Quadrupole couplings: single H atoms in oxygen vacancies in amorphous InGaZnO₄ (cooled at 3 K/ps)", "cell": {"name": "cell 3, site 72", "atoms_with_no_defect": "In24 Ga24 Zn24 O96", "side_Å": 12.85, "film's_density_g/cm³": 5.88}, "charge": "+1", "hydrogen_is": "H on metal", "metals_about_the_vacant_site_in_the_perfect_film": "InGaZn2", "atoms_within_4_Å_of_the_defect_or_described_below,_by_their_numbers_in_this_cell,_xyz_in_Å": "the vacant site: -0.16 -0.45 0.37; H 167: 0.00 0.00 0.00; Ga 43: -0.18 1.29 1.02; Zn 51: 0.90 -0.14 -1.45; O 118: -2.06 -0.82 1.39; Zn 69: -2.17 -1.86 -0.13; In 15: 0.42 -1.70 2.59; O 99: 2.05 -0.80 1.76; O 136: 1.29 2.35 0.68; O 107: 0.26 0.79 2.83; O 97: -1.77 2.06 0.65; O 142: 2.13 -1.61 -0.94; O 143: -0.27 -0.59 -2.92; O 149: -0.98 -2.95 -1.14; O 123: 1.55 1.61 -2.16; O 77: -3.15 -0.24 -1.15; In 17: -2.07 0.47 -2.77; Ga 31: 3.16 -1.63 0.59; In 3: -3.49 0.76 0.79; O 88: -1.33 -2.12 3.54; Zn 71: 2.39 0.90 2.78; O 125: 0.28 -3.94 1.81; Ga 44: 2.20 2.99 -0.85; Ga 46: -2.93 -1.06 3.07; O 116: -1.76 2.49 -2.46", "nuclei": [{"nucleus": "²H of atom 167", "is": "an H on metal", "neighbours_(and_how_many_O_each_metal_has)": "Ga at 1.65 Å (3 O), Zn at 1.71 Å (3 O); nearest O at 2.62 and 2.77 Å", "C_Q_MHz": {"r²SCAN": 0.075, "LAK": 0.077, "HSE06": 0.077}, "η": {"r²SCAN": 0.3, "LAK": 0.3, "HSE06": 0.31}}, {"nucleus": "¹⁷O of atom 118", "is": "the most changed O within 4 Å", "neighbours_(and_how_many_O_each_metal_has)": "Zn at 1.85 Å (4 O), Ga at 1.91 Å (5 O), In at 2.21 Å (6 O)", "from_the_defect_Å": 2.18, "in_the_perfect_film": "Ga at 1.86 Å (5 O), Zn at 1.88 Å (5 O), In at 2.10 Å (6 O), Zn at 2.15 Å (5 O)", "moved_from_there_Å": 0.83, "in_the_perfect_film_in_r²SCAN": {"C_Q_MHz": 2.83, "η": 0.89}, "C_Q_MHz": {"r²SCAN": -2.51, "LAK": -2.44, "HSE06": -2.55}, "η": {"r²SCAN": 0.45, "LAK": 0.41, "HSE06": 0.48}}, {"nucleus": "⁷¹Ga of atom 43", "is": "the nearest metal to an H on metal", "neighbours": "O at 1.80, 1.84 and 1.93 Å; H at 1.65 Å; nearest metal Zn at 3.05 Å", "from_the_defect_Å": 1.65, "in_the_perfect_film": "O at 1.81, 1.84, 1.88 and 1.92 Å; nearest metal Zn at 3.07 Å", "moved_from_there_Å": 0.08, "in_the_perfect_film_in_r²SCAN": {"C_Q_MHz": 16.4, "η": 0.66}, "C_Q_MHz": {"r²SCAN": -16.0, "LAK": -16.0, "HSE06": -16.9}, "η": {"r²SCAN": 0.17, "LAK": 0.18, "HSE06": 0.16}}], "other_atoms_within_4_Å": {"columns": "the atom (and its neighbours), its distance from the defect in Å, C_Q in MHz in the perfect film in r²SCAN, the same here in r²SCAN, LAK and HSE06, and η here in r²SCAN", "rows": ["Zn 51 (3 O and 1 H, was 4 O) 1.71 -15.0 13.4 13.3 13.4 0.64", "Zn 69 (4 O, was 5 O) 2.50 -26.9 -29.1 -29.3 -30.5 0.86", "In 15 (5 O, was 6 O) 2.61 -382 -446 -442 -475 0.55", "O 99 (InGaZn) 2.63 5.67 6.20 5.89 6.34 0.30", "O 136 (Ga2Zn) 2.77 4.70 4.35 4.07 4.52 0.77", "O 107 (InGa2Zn) 2.79 -3.21 -3.67 -3.49 -3.80 0.75", "O 97 (InGaZn) 2.79 5.43 5.28 4.92 5.51 0.86", "O 142 (Ga2Zn) 2.84 3.91 4.08 3.71 4.31 0.44", "O 143 (In2Zn) 2.99 5.79 5.57 5.23 5.82 0.53", "O 149 (InGaZn) 3.04 5.91 5.55 5.22 5.74 0.39", "O 123 (InGaZn2) 3.11 2.36 2.33 2.22 2.41 0.65", "O 77 (In3Zn) 3.36 -1.74 -2.16 -1.93 -2.36 0.93", "In 17 (5 O) 3.50 175 183 180 191 0.26", "Ga 31 (4 O) 3.54 13.3 10.9 11.1 11.4 0.56", "In 3 (6 O) 3.56 -200 96 94 102 0.56", "O 88 (In2GaZn) 3.76 2.85 -3.22 -2.99 -3.40 0.81", "Zn 71 (4 O) 3.76 26.5 27.4 28.0 27.7 0.61", "O 125 (In4) 3.80 1.31 1.65 1.49 1.80 0.25", "Ga 44 (5 O) 3.81 -16.4 -16.3 -16.5 -16.9 0.51", "Ga 46 (5 O) 3.91 18.0 18.6 18.7 19.2 0.33", "O 116 (In3) 3.92 3.37 3.44 3.18 3.65 0.76"]}, "run_times": ["r²SCAN ground state, with core levels and field gradients, in VASP, 2 runs (168 atoms): 441 to 847 s each on 16 vCPUs (AMD EPYC).", "LAK ground state, with core levels and field gradients, in VASP (168 atoms): 799 s on 16 vCPUs (AMD EPYC).", "HSE06 ground state, with core levels and field gradients, in VASP (168 atoms): 3,253 s on 16 vCPUs (AMD EPYC)."]}